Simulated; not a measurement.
{"formula": "Gd2TiO5", "space_group": "Pnma", "property": "relaxed structure and formation energy", "method": {"name": "r²SCAN", "program": "dft", "known_error": "On oxides and halides in our tests, it missed measured formation enthalpies by 0.07 eV per atom and volumes by 1% on average. Its competing phases and elements may have used any of our builds. Put on one zero, their energies agreed within 0.13 meV per atom in nine of ten, but about one magnetic run in fifty ended in another state."}, "notes": ["A learned potential took the relaxation's first steps, and DFT finished it. No distortion of lower symmetry was looked for, except any that an order of spins or orbitals brings, so the crystal may be unstable against one.", "The hull is built from a list of measured and predicted phases of these elements, in the same method. Most of those were relaxed by a learned potential and then loosely by DFT, which in a few left the potential's cell as it was.", "In our tests the cohesive energies of 22 transition metals missed by 0.4 eV per atom on average, and a compound carries its elements' errors in proportion.", "A label such as Gd1 counts that element's sites, in the structure's order.", "A crystal with this formula and space group has been made, but this one began from another, predicted structure, and needn't have the same arrangement of atoms.", "The formation energy is relative to ferromagnetic hcp Gd, ω-Ti (lower in r²SCAN than its usual form) and O₂ molecules.", "The relaxed crystal is itself among the listed phases, one from the Materials Project.", "In a wide-gap oxide of Ti, V, Nb, Ta, Mo or W, the gap in r²SCAN is typically 0 to 15% below the measured edge of absorption, by our tests.", "r²SCAN can choose the wrong magnetic order, or give one to a crystal that really has none."], "caution": "Some of these results are doubtful; see the notes after them.", "structure": {"cell": {"a": 7.558, "b": 3.632, "c": 15.633}, "sites": [["Gd", "4c", 0.1237, 0.25, 0.2398], ["Gd", "4c", 0.1444, 0.25, 0.5743], ["Ti", "4c", 0.1407, 0.25, 0.9178], ["O", "4c", 0.2675, 0.25, 0.8195], ["O", "4c", 0.356, 0.25, 0.9864], ["O", "4c", 0.3912, 0.25, 0.4555], ["O", "4c", 0.391, 0.25, 0.1703], ["O", "4c", 0.4161, 0.25, 0.6476]], "relaxed_in": "r²SCAN", "before_relaxation": {"source": "a calculated one from the Alexandria database", "space_group": "Pnma", "cell": {"a": 7.633, "b": 3.655, "c": 15.768}, "sites": [["Gd", "4c", 0.1218, 0.25, 0.2391], ["Gd", "4c", 0.1462, 0.25, 0.574], ["Ti", "4c", 0.1452, 0.25, 0.9164], ["O", "4c", 0.2713, 0.25, 0.8186], ["O", "4c", 0.358, 0.25, 0.9866], ["O", "4c", 0.3869, 0.25, 0.454], ["O", "4c", 0.3888, 0.25, 0.1709], ["O", "4c", 0.418, 0.25, 0.6474]]}}, "values": {"formation_energy_eV_per_atom": -3.619, "energy_above_hull_meV_per_atom": 46, "cohesive_energy_eV_per_atom": 6.99, "band_gap_eV": 3.46, "gap_is_direct": false, "least_direct_gap_eV": 3.48, "density_g_per_cm3": 6.85, "volume_Å3_per_atom": 13.41, "magnetic_order": "ferrimagnetic", "kind_of_order_is_decided_in_this_method": false, "net_moment_μB_per_formula_unit": 3.5, "dimensions_of_bonding": 3, "is_polar": false, "nearest_neighbours_Å": {"Ti–O": 1.81, "Gd–O": 2.25}, "neighbours": {"Gd1": "6 O at 2.25 to 2.35 Å [GdO₆ octahedron, angles 77 to 107°]", "Gd2": "7 O at 2.28 to 2.63 Å [1 more O at 3.30 Å]", "Ti": "6 O (5 at 1.81 to 1.98 and 1 at 2.74 Å)", "O1": "1 Ti at 1.81 Å and 2 Gd at 2.35 Å", "O2 and O5": "1 Ti at 1.95 to 1.98 Å and 3 Gd at 2.28 to 2.38 Å", "O3": "3 Ti (2 at 1.92 and 1 at 2.74 Å, the nearest two 141° apart) and 1 Gd at 2.63 Å", "O4": "4 Gd (1 at 2.25, 1 at 2.29 and 2 at 2.37 Å)"}, "shortest_distances_of_other_pairs_Å": {"Gd–Ti": 3.45, "Gd–Gd": 3.61, "Ti–Ti": 3.63}, "lowest_mixture_of_other_formulas": [{"formula": "Gd2Ti2O7", "space_group": "Fd-3m", "share_of_atoms": 0.688, "formation_energy_eV_per_atom": -3.59, "structure_is_from": "the Materials Project"}, {"formula": "Gd2O3", "space_group": "Ia-3", "share_of_atoms": 0.312, "formation_energy_eV_per_atom": -3.722, "structure_is_from": "the Materials Project"}], "energy_above_that_mixture_meV_per_atom": 13}, "notes_on_the_results": {"notes": ["Through its 6 O, Gd1 shares edges with 4 Gd, and corners with 4 Gd (Gd–O–Gd 113 to 119°) and 4 Ti. Through its 7 O, Gd2 shares edges with 6 Gd and 3 Ti, and corners with 2 Gd and 1 Ti. Through its 6 O, Ti shares edges with 3 Gd and 2 Ti, and corners with 5 Gd and 2 Ti (Ti–O–Ti 141°).", "The crystal lies 46 meV per atom above another structure of this formula, one from the Materials Project in space group Pnma too but with its atoms arranged differently. That structure has a formation energy of −3.664 eV per atom and 13.9 Å³ per atom, and is listed with 32 atoms in its primitive cell. On its own mesh of k-points, that structure's gap is 3.8 eV in r²SCAN (a full calculation may find another magnetic order, and a gap that differs by about 1 eV).", "The magnetic order is undecided, since the lowest states are too close to rank with confidence.", "The gap depends on the order: in r²SCAN and on the same k-points, another state, with opposed spins and no net moment, has a gap that is 0.05 eV wider.", "The band gap is indirect, from the zone-boundary point k = (0, 0, 0.5) to Γ. At their nearest, the two edges' k-points lie 0.20 Å⁻¹ apart. Both edges of the gap belong to the majority spin. The least direct gap within one spin lies at a point near k = (0.01, 0, 0.3). Here k is in the reciprocal axes of the conventional cell."]}, "run_times": {"relaxation_and_ground_state": ["The learned potential PET-OMat, first guess at the structure, which DFT may not use (32 atoms): 11 s on 4 vCPUs (Intel Xeon).", "r²SCAN single point, 55 runs (spin-polarised): from 10 s (32 atoms, 30 k-points) to 62 s (32 atoms, 96 k-points) on 16 vCPUs, summing to 19 min.", "r²SCAN relaxation (32 atoms, 30 k-points, spin-polarised, 6 steps): 31 s on 16 vCPUs (AMD EPYC).", "r²SCAN single point with band energies, 3 runs (32 atoms, 96 k-points, spin-polarised): from 47 s (bands at 10 k-points) to 97 s (bands at 69 k-points) on 16 vCPUs, summing to 3.4 min.", "Together these used 6.1 vCPU-hours."]}}